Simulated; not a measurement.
{"formula": "Re6Se7I4", "space_group": "R3c", "property": "self-trapping of a carrier as a small polaron", "of": {"carrier": "hole"}, "method": {"name": "r²SCAN+rVV10 supercell at one k-point, searched from several distortions in PBEsol, with the carrier's self-interaction avoided by taking its energy from an orbital of the distorted, neutral cell and its forces from a run with a twentieth of it, and corrected for the cell's size", "program": "VASP 6.6.1, with our DFT code for the permittivities, and pydefect 0.10.1 for the correction", "known_error": "In 34 cases in oxides and halides, of which only three were free holes, it agreed with measurement on whether a carrier traps itself."}, "notes": ["Only a few of the crystal's bonds and sites were distorted, so a trap elsewhere isn't ruled out.", "The values leave out spin–orbit coupling.", "The remaining notes are on the crystal's structure and ground state.", "The gap in r²SCAN+rVV10 is typically 20 to 30% too narrow, by our tests.", "With spin–orbit coupling a gap in r²SCAN+rVV10 is usually too narrow, so it needn't be nearer the real one than the gap without."], "caution": "The crystal's structure or ground state is in some doubt; see the notes after the results.", "values": {"trapping_energy_eV": 0.0}, "structure": {"cell": {"a": 10.274, "c": 31.978}, "sites": [["Re", "18b", 0.0175, 0.1544, 0], ["Re", "18b", 0.1561, 0.018, 0.5668], ["Se", "6a", 0, 0, 0.4367], ["Se", "18b", 0.0352, 0.3001, 0.0648], ["Se", "18b", 0.0686, 0.3686, 0.169], ["I", "6a", 0, 0, 0.1397], ["I", "18b", 0.0684, 0.3992, 0.9493]], "relaxed_in": "r²SCAN+rVV10", "starting_structure": "a guess, made by putting other elements into another crystal's structure, and relaxing or resizing it with learned potentials"}, "ground_state": {"method": "r²SCAN+rVV10", "program": "our DFT code", "energy_above_hull_meV_per_atom": 0, "magnetic_order": "none"}, "notes_on_the_results": {"notes": ["The supercell has 68 atoms, and its images lie 10.3 Å apart. In that cell, at one mean-value k-point, away from Γ, VASP relaxed eight starting distortions with PBEsol, and then with r²SCAN+rVV10 the two lowest that stayed localised and the likeliest that didn't. In r²SCAN+rVV10, at that k-point, the undistorted cell's highest filled orbital is 71% on Re, 23% on Se and 6% on I, counting only what lies within spheres about the atoms.", "No self-trapped hole was found. Held on and around one Re (one with 1 I, 4 Re and 4 Se neighbours), it costs 0.02 eV more than a free hole at the valence-band top, and is on the verge of spreading out. So the trapping energy is given as 0, though that cost is within this method's error. A large polaron, wider than the cell, isn't ruled out.", "A starting distortion around a single atom was calculated for Re and Se, and for no other element. A lower state may have been missed, since the starting structures covered none of the two sites of I.", "The remaining notes are on the crystal's structure and ground state.", "The ground state's band edges weren't searched for again with spin–orbit coupling, so its gap with that may be too wide."]}, "run_times": {"this_property": ["Our DFT code, r²SCAN single point (34 atoms, 16 k-points): 32 s on 4 vCPUs (Intel Xeon).", "Our DFT code, r²SCAN single point (34 atoms, 50 k-points): 42 s on 16 vCPUs (Intel Xeon).", "Our DFT code, r²SCAN single point with band energies, 2 runs (34 atoms, 16 k-points): 26 s (bands at 19 k-points) and 31 s (bands at 14 k-points) on 16 vCPUs.", "Our DFT code, r²SCAN DFPT Γ-point phonons, permittivity and Born charges with their ground state (34 atoms, 16 k-points, further k-points of its own for the field's response): 8.0 min on 16 vCPUs (Intel Xeon).", "pydefect, finite-size charge corrections, 7 runs: 5 to 6 s each on 4 vCPUs (AMD EPYC), summing to 40 s."]}}